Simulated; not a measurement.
{"film": "amorphous Si₂N₂O", "guest": "Mg", "charge": "0", "method": "Plane-wave PAW DFT in our DFT code, at Γ, in fixed periodic cells with one added atom of the guest. Many starts were proposed by a learned potential, and r²SCAN found every structure here, with a cutoff of 330 eV, coarse grids and a held total spin. Energies are single points at those structures, with a free spin and the program's search for lower electronic states, in r²SCAN, r²SCAN+rVV10 and PBEsol at 570 eV, and in HSE06 and DD-PBE0 at 510 eV. (The cutoffs are smooth, and the program's warnings quote their upper ends, 10% higher.) Another method may prefer another site, spin or path than r²SCAN's. DD-PBE0 is PBE0 with 1/ε∞ of exact exchange, here 0.3. A full shell with a wide gap was tested for a magnetic state only in r²SCAN. There is no spin–orbit coupling, and no thermal or zero-point term. A cell's highest filled and lowest empty Kohn–Sham levels are given where they lie at the guest, shifted for its images, which can put them outside the gap.", "cells": "The film is modelled by 6 periodic cells, with no surface, which were chosen from 32 for a low energy, a wide gap and few dangling bonds. First the learned potential PET-MAD-S 1.6 quenched 1 from the melt at a median rate of about 60 K/ps, with springs to keep hot anions from pairing; learned NEP potentials quenched 5 from the melt at a median rate of about 4 K/ps and a chosen density, with springs against gas molecules, and the learned PET-MAD-S 1.6 annealed those. r²SCAN, in an earlier build of our DFT code, then aged each by keeping whichever of over 100 local disturbances lowered it, and r²SCAN+rVV10 relaxed it to zero stress. This record uses 3 of them.", "check_against_measurements": "This film and charge haven't been checked. In the method's main check, which it missed, singly charged ions' barriers in SiO₂ and As₂Se₃ were about a quarter too low. Six looser comparisons were from 56% too low to 31% too high, and four disputed or doubtful measurements were missed by factors of 2 to 9.", "known_errors": "Cells' barriers scatter by a median 21% of their mean. A missed chain leaves a barrier too high, and a missed site too low. Searched twice as hard from another seed, 11 barriers under 2.8 eV moved by a mean of 7% (37% at worst). Higher ones are usually too high: 11 moved by a mean of 12% (39% at worst), mostly downwards. The RPA, at r²SCAN's structures, differed from 113 full shells' barriers by a mean of 4%, and VASP's r²SCAN from 14 barriers by 1%. In cells four times as large, 9 barriers at charge +1 moved by a mean of 1.4%, and 3 other saddles weren't found again. Real films have rarer and deeper traps, and other defects, than a few small cells do.", "film_alone": {"atoms_in_a_cell": {"N": 44, "O": 22, "Si": 44}, "density_g_per_cm3": 2.84, "r²SCAN_permittivity_at_Γ_as_a_median_of_three_cells": {"static": 6.3, "optical": 3.3}, "gap_at_Γ_eV": {"r²SCAN": 3.74, "r²SCAN+rVV10": 3.68, "PBEsol": 3.19, "HSE06": 4.68, "DD-PBE0": 5.89}, "flaws_summed_over_these_cells": {"O with 3 bonds": 1, "Si with 5 bonds": 1, "N with 4 bonds": 1, "N with 2 bonds": 1}}, "definitions": "A cell's barrier is the highest top on the lowest chain of hops found that takes the guest from its lowest site to a site at least 10 Å away, and counts from the lowest site. The search, in r²SCAN, pulled the guest from the low sites in many directions, ran elastic bands between some of them, converged the saddles that mattered, and relaxed to both sides of each. The other methods were run only at the first site and r²SCAN's one or two highest tops, so they can miss their own highest. It's that atom's own barrier, with no field and no other defect. The charge is the whole cell's, and the barrier has no correction for its images. The film's strain energy is that of its atoms as they stand, with the guest taken away, over the untouched film. Its lasting change compares the last site with the first, each emptied and relaxed. Two of the film's atoms count as bonded up to 0.33 Å over their covalent radii's sum, unless both are Si, Ge, B or P and they share two or more N, O or C neighbours. A bond is listed as broken or made only if their distance also changes by over 0.5 Å, and a metal's contacts with metals, Si or Ge aren't listed.", "this_charge's_mean_energy_over_the_stablest_at_mid-gap_eV": {"r²SCAN": 0.0, "HSE06": 0.0}, "methods_spread_percent_of_r²SCAN's": 16, "methods_agree_on_the_cells'_order": true, "by_cell": {"cell 1": {"search": "8 paths that a learned potential proposed, 478 pulls (70 of them drawing together atoms of the film that had lost a bond) and 26 bands met 151 sites and 40 converged saddles, in 15,873 force calls, of which the last 3,854 gained little or nothing.", "r²SCAN": {"lowest_site": {"film's_bonds_changed": {"broken": {"Si–N": 2, "Si–O": 1}, "made": {"Si–N": 1}}, "neighbours_Å": "O 1.87, O 1.96, N 2.21, N 2.22", "guest's_Bader_charge_e": 1.76, "cell's_moment_μB": 0, "film's_strain_energy_eV": 7.33, "atoms_within_3.6_Å_of_the_guest_xyz": "O 0.90 1.52 0.62; O 0.08 -1.46 1.30; N -2.08 0.68 0.31; N -1.16 -1.40 -1.27; O 1.48 -1.07 -1.98; Si -2.40 -0.22 -1.23; Si 0.02 -1.69 -2.48; Si -1.09 -2.72 1.31; Si 0.62 2.68 1.65; N -1.87 0.76 -2.51; Si -2.16 2.51 0.33; Si 0.73 -1.88 2.80; Si -3.31 -0.43 0.98; O -0.80 2.44 2.48"}, "highest_top": {"distance_from_the_lowest_site_Å": 6.5, "film's_bonds_changed_since_then": {"broken": {"Si–N": 1}, "made": {"Si–N": 1, "Si–O": 1}}, "neighbours_Å": "O 2.08, N 2.12, N 2.12, N 2.29", "guest's_Bader_charge_e": 1.74, "cell's_moment_μB": 0, "film's_strain_energy_eV": 7.49, "atoms_within_3.6_Å_of_the_guest_xyz": "O 0.04 -0.04 2.08; N -1.02 -1.10 -1.50; N -1.49 1.47 0.37; N 1.84 1.02 -0.90; O -0.08 -2.69 0.30; Si 1.56 0.54 2.32; N 2.50 -0.43 1.28; Si -2.47 -0.19 -1.48; Si 1.37 0.71 -2.65; Si -2.86 0.77 1.07; Si -1.35 -2.79 -0.87; N -3.18 -0.58 0.04; Si -1.22 -0.57 3.03; Si 3.29 0.45 -0.02; Si -1.12 3.13 0.33; O 1.66 2.13 2.11; Si 1.50 2.85 -1.17; Si -0.19 -1.95 -2.93; N 0.60 3.49 0.22; N 0.20 -0.18 -3.57"}, "hops": [{"top_eV": 0.61, "neighbours_at_the_top_Å": "O 1.86, O 1.99, N 2.25, N 2.26, O 2.59", "next_site_eV": 0.07, "neighbours_there_Å": "O 1.85, O 2.04, N 2.22, N 2.37", "guest_moves_Å": 0.2, "film's_largest_move_Å": 1.2, "lesser_sites_passed": 1}, {"top_eV": 2.02, "neighbours_at_the_top_Å": "O 1.78, N 2.08, O 2.15, O 2.32, N 2.52", "next_site_eV": 1.2, "neighbours_there_Å": "O 1.88, N 2.19, O 2.26, N 2.37, N 2.45", "guest_moves_Å": 5.7, "film's_largest_move_Å": 0.8, "lesser_sites_passed": 2}, {"top_eV": 2.44, "neighbours_at_the_top_Å": "O 2.08, N 2.12, N 2.12, N 2.29", "next_site_eV": 1.38, "neighbours_there_Å": "N 2.02, O 2.26, N 2.26, N 2.50, Si 2.52", "guest_moves_Å": 0.5, "film's_largest_move_Å": 1.6, "lesser_sites_passed": 2}, {"top_eV": 2.24, "neighbours_at_the_top_Å": "N 2.06, O 2.08, O 2.26, N 2.32, N 2.48", "next_site_eV": 0.68, "neighbours_there_Å": "O 1.97, N 2.01, O 2.17, N 2.25, N 2.60", "guest_moves_Å": 0.7, "film's_largest_move_Å": 1.5, "lesser_sites_passed": 1}, {"top_eV": 2.39, "neighbours_at_the_top_Å": "O 1.99, N 2.03, N 2.11, N 2.13, N 2.65", "next_site_eV": 0.95, "neighbours_there_Å": "N 1.96, O 2.09, N 2.27, O 2.42", "guest_moves_Å": 0.3, "film's_largest_move_Å": 1.4, "lesser_sites_passed": 3}, {"top_eV": 2.12, "neighbours_at_the_top_Å": "O 2.06, N 2.11, O 2.31", "next_site_eV": 1.29, "neighbours_there_Å": "O 2.01, O 2.10, N 2.17, N 2.23", "guest_moves_Å": 6.1, "film's_largest_move_Å": 0.5, "lesser_sites_passed": 3}], "film's_bonds_changed_at_the_end": {"broken": {"Si–N": 2}, "made": {"Si–N": 3, "Si–O": 1, "Si–Si": 1}}, "lasting_change_in_the_film_eV": 2.63}}, "cell 2": {"search": "8 paths that a learned potential proposed, 400 pulls (95 of them drawing together atoms of the film that had lost a bond) and 10 bands met 88 sites and 37 converged saddles, in 14,175 force calls, of which the last 7,212 gained little or nothing.", "r²SCAN": {"lowest_site": {"film's_bonds_changed": {"broken": {"Si–N": 1, "Si–O": 3}, "made": {"Si–N": 1, "Si–Si": 1}}, "neighbours_Å": "O 1.87, O 1.93, N 2.02", "cell's_moment_μB": 0, "film's_strain_energy_eV": 5.87, "atoms_within_3.6_Å_of_the_guest_xyz": "O -0.28 -0.76 1.69; O -0.19 0.37 -1.89; N 1.89 -0.66 -0.24; Si 2.65 0.21 -1.41; Si 0.42 -0.63 -2.94; N -2.84 0.74 -0.81; O 0.73 -2.10 -2.33; Si -0.51 -2.14 2.44; Si 2.98 -1.08 0.97; N 2.29 1.92 -1.46; N -1.25 3.14 -0.01; O 2.64 -0.18 2.29"}, "highest_top": {"distance_from_the_lowest_site_Å": 3.9, "film's_bonds_changed_since_then": {"broken": {"Si–N": 1, "Si–Si": 1}, "made": {"Si–N": 1, "Si–O": 1, "Si–Si": 1}}, "neighbours_Å": "O 1.91, N 2.00, N 2.18, N 2.25, N 2.71, Si 2.98", "guest's_Bader_charge_e": 1.72, "cell's_moment_μB": 0, "film's_strain_energy_eV": 5.93, "atoms_within_3.6_Å_of_the_guest_xyz": "O -1.14 -0.85 1.27; N 0.64 1.71 -0.82; N 0.94 -1.94 0.29; N 1.27 0.65 1.74; Si -0.83 -2.23 0.57; Si 2.05 1.52 0.39; Si 1.61 -1.09 1.74; Si -1.04 2.26 -0.79; O 2.64 0.20 -0.41; N -1.87 1.01 -1.69; O -1.52 2.28 0.79; N -1.71 -2.13 -0.97; Si -2.57 -0.62 -1.37; O 1.38 -0.15 -2.70; Si 1.64 1.41 -2.30; Si 1.99 -2.78 -0.89"}, "hops": [{"top_eV": 1.92, "neighbours_at_the_top_Å": "O 1.92, N 2.02, O 2.10", "next_site_eV": 1.03, "neighbours_there_Å": "O 1.93, N 2.09, N 2.19, N 2.30", "guest_moves_Å": 1.6, "film's_largest_move_Å": 1.2}, {"top_eV": 2.33, "neighbours_at_the_top_Å": "O 1.91, N 2.16, N 2.23, N 2.30, O 2.48", "next_site_eV": 0.72, "neighbours_there_Å": "O 1.86, N 2.14, N 2.16, O 2.16, O 2.37", "guest_moves_Å": 0.8, "film's_largest_move_Å": 1.4}, {"top_eV": 3.56, "neighbours_at_the_top_Å": "O 1.91, N 2.00, N 2.18, N 2.25, N 2.71, Si 2.98", "next_site_eV": 2.46, "neighbours_there_Å": "O 1.97, N 2.12, N 2.21, N 2.33, O 2.56, N 2.70", "guest_moves_Å": 4.1, "film's_largest_move_Å": 0.5}, {"top_eV": 3.51, "neighbours_at_the_top_Å": "O 2.34, N 2.39, N 2.40, N 2.43, O 2.43, O 2.55, N 2.63", "next_site_eV": 0.72, "neighbours_there_Å": "O 1.86, N 2.14, N 2.16, O 2.16, O 2.37", "guest_moves_Å": 7.2, "film's_largest_move_Å": 0.5}], "film's_bonds_changed_at_the_end": {"broken": {"Si–N": 1, "Si–Si": 1}, "made": {"Si–N": 1, "Si–O": 1, "Si–Si": 1}}, "lasting_change_in_the_film_eV": 0.26}}, "cell 3": {"search": "13 paths that a learned potential proposed, 559 pulls (148 of them drawing together atoms of the film that had lost a bond) and 10 bands met 159 sites and 71 converged saddles, in 17,052 force calls, of which the last 7,294 gained little or nothing.", "r²SCAN": {"lowest_site": {"film's_bonds_changed": {"broken": {"Si–N": 4, "Si–O": 2}, "made": {"Si–N": 2, "Si–O": 2, "Si–Si": 1}}, "neighbours_Å": "N 1.97, N 1.98, N 1.99", "cell's_moment_μB": 0, "highest_filled_level": {"over_the_film's_valence_edge_eV": -0.72, "share_on_the_guest": 0.01}, "film's_strain_energy_eV": 5.86, "atoms_within_3.6_Å_of_the_guest_xyz": "N 1.21 -1.45 -0.54; N 0.96 1.62 0.59; N -1.27 0.69 -1.37; Si -2.35 1.34 -0.31; N -2.65 0.07 0.88; Si 2.79 -1.32 0.01; Si 0.06 2.91 1.09; Si 0.66 -2.54 -1.67; Si 2.59 1.50 0.90; N -1.63 2.69 0.64; N -0.74 0.45 3.10; Si -0.88 1.43 -2.79; N 3.24 0.38 -0.34; N -0.34 -1.71 -2.82; Si 0.57 -0.30 -3.40; Si -2.35 0.38 2.56"}, "highest_top": {"distance_from_the_lowest_site_Å": 8.2, "film's_bonds_changed_since_then": {"broken": {"Si–N": 2, "Si–O": 1}, "made": {"Si–N": 3}}, "neighbours_Å": "N 1.85, O 1.90, N 2.03, N 2.39, Si 2.44, N 2.47", "guest's_Bader_charge_e": 1.71, "cell's_moment_μB": 0, "highest_filled_level": {"over_the_film's_valence_edge_eV": 0.56, "share_on_the_guest": 0.01}, "lowest_empty_level": {"over_the_film's_valence_edge_eV": 2.55, "share_on_the_guest": 0.03}, "film's_strain_energy_eV": 6.24, "atoms_within_3.6_Å_of_the_guest_xyz": "N -0.09 1.71 0.70; O -0.11 -0.26 -1.87; N 0.01 -2.02 0.20; N -2.27 -0.73 0.13; Si -0.14 -1.83 -1.55; Si -1.40 -1.54 1.27; N -0.70 -0.30 2.35; Si -1.18 1.43 2.05; Si 1.42 2.20 1.21; Si -0.16 2.14 -1.94; O 1.92 -1.27 2.19; Si 0.91 -0.29 3.07; N 2.84 1.85 0.17; Si -2.96 -1.24 -1.25; N 1.47 1.40 2.85; Si -2.50 2.45 -0.10; O 1.17 -2.55 -2.13; N 1.53 2.05 -2.51"}, "hops": [{"top_eV": 2.89, "neighbours_at_the_top_Å": "O 1.91, N 2.08, N 2.08, N 2.16, Si 2.47", "next_site_eV": 1.98, "neighbours_there_Å": "O 2.10, N 2.18, O 2.19, N 2.24, N 2.48, O 2.66", "guest_moves_Å": 9.0, "film's_largest_move_Å": 1.3, "lesser_sites_passed": 3}, {"top_eV": 2.88, "neighbours_at_the_top_Å": "O 2.16, N 2.22, O 2.25, N 2.27, N 2.41, O 2.46", "next_site_eV": 2.17, "neighbours_there_Å": "N 2.19, N 2.24, O 2.24, O 2.33, O 2.36, N 2.40", "guest_moves_Å": 0.2, "film's_largest_move_Å": 1.2}, {"top_eV": 3.63, "neighbours_at_the_top_Å": "N 1.85, O 1.90, N 2.03, N 2.39, Si 2.44, N 2.47", "next_site_eV": 1.32, "neighbours_there_Å": "N 1.97, O 2.04, N 2.04, Si 2.33, N 2.72", "guest_moves_Å": 3.5, "film's_largest_move_Å": 0.7}, {"top_eV": 1.94, "neighbours_at_the_top_Å": "N 2.01, N 2.29, Si 2.35, N 2.58", "next_site_eV": 1.33, "neighbours_there_Å": "N 1.98, O 2.14, N 2.15, N 2.51", "guest_moves_Å": 3.1, "film's_largest_move_Å": 0.6, "lesser_sites_passed": 2}, {"top_eV": 2.25, "neighbours_at_the_top_Å": "N 2.06, O 2.13, N 2.19, N 2.42, N 2.72", "next_site_eV": 1.57, "neighbours_there_Å": "N 2.01, O 2.12, N 2.15, N 2.48", "guest_moves_Å": 0.1, "film's_largest_move_Å": 1.3}, {"top_eV": 2.12, "neighbours_at_the_top_Å": "N 1.92, N 2.34, N 2.35, N 2.68", "next_site_eV": 0.19, "neighbours_there_Å": "N 2.00, N 2.06, N 2.16, N 2.63, N 2.68", "guest_moves_Å": 3.2, "film's_largest_move_Å": 0.3}], "film's_bonds_changed_at_the_end": {"broken": {"Si–O": 1}, "made": {"Si–N": 1, "Si–O": 1}}, "lasting_change_in_the_film_eV": -4.35}}}, "doubts": ["Some of these results are doubtful; see the notes after them."], "notes_on_the_results": {"doubts": ["In cell 1 the guest leaves the film damaged, so a lower way probably exists, which may be a collective one.", "At the lowest site in cell 2, the guest binds to or undoes a flaw of the cell's own (O with 3 bonds, Si with 5 bonds), which may hold some of the charge, and may be rarer in a real film.", "At the lowest site in cell 3, the guest binds to or undoes a flaw of the cell's own (N with 2 bonds), which may hold some of the charge, and may be rarer in a real film."]}, "run_times": ["further relaxations at one charge, in r²SCAN at the searches' cutoff, in our DFT code, 3 runs (111 atoms): 537 to 2,867 s each on 8 vCPUs (AMD EPYC, AMD EPYC 9755).", "a stretch of the search for hops, in r²SCAN at the searches' cutoff, in our DFT code, 9 runs (111 atoms): 630 to 7,986 s each on 16 vCPUs (AMD EPYC, AMD EPYC 9755, Intel Xeon).", "searches for saddles and their ends with a learned potential, and not DFT, 6 runs (111 atoms): 430 to 767 s each on one shared H100.", "saddles from proposed paths, in r²SCAN at the searches' cutoff, in our DFT code, 3 runs (111 atoms): 4,998 to 16,562 s each on 8 vCPUs (Intel Xeon).", "bands that could complete a lower chain, in r²SCAN at the searches' cutoff, in our DFT code, 3 runs (111 atoms): 30 to 68 s each on one H100.", "a stretch of the search for hops, in r²SCAN at the searches' cutoff, in our DFT code (111 atoms): 388 s on one H100.", "single points in r²SCAN, with the search for lower states, in our DFT code, 12 runs (110 to 111 atoms): 48 to 1,781 s each on 8 vCPUs (AMD EPYC, AMD EPYC 9755, Intel Xeon, Intel Xeon 6975P-C).", "single points in r²SCAN, then r²SCAN+rVV10, then PBEsol, with the search for lower states, in our DFT code, 8 runs (111 atoms): 60 to 200 s each on 8 vCPUs (AMD EPYC, AMD EPYC 9755, Intel Xeon, Intel Xeon 6975P-C).", "single points in HSE06, then DD-PBE0, with the search for lower states, in our DFT code, 8 runs (111 atoms): 14 to 18 s each on one H100.", "relaxations of the film with the guest taken out, in r²SCAN at the searches' cutoff, in our DFT code, 3 runs (110 atoms): 165 to 1,074 s each on 4 vCPUs (AMD EPYC 9755, Intel Xeon)."]}